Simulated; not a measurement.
{"property": "core-level binding energies and their shifts (XPS)", "surface": "hydroxylated α-Al₂O₃(0001), with 15.3 bridging OH per nm²", "species": "What this step leaves on the surface.", "step": "First ligand exchange, on hydroxylated α-Al₂O₃(0001), with 15.3 bridging OH per nm²: InMe₃ binds at O–H and loses Me as CH₄", "equation": "O–H* + InMe₃ → O–InMe₂* + CH₄", "notation": "A star marks what is bound to the surface. Me is methyl.", "molecules": ["InMe₃, trimethylindium (TMIn)", "CH₄, methane"], "structure_from": "r²SCAN+rVV10 in our DFT code relaxed it, after a search with a learned potential. In that functional the step's energy is -1.67 eV, where a negative one is downhill. That doesn't show that the step occurs, and the product may have lower forms.", "series": ["Core levels after a step on several surfaces: InMe₃ binds at X–H and loses Me as CH₄, changing the surface", "Core levels after a step on hydroxylated α-Al₂O₃(0001), with 15.3 bridging OH per nm²: MMe₃ binds at O–H and loses Me as CH₄, changing the central atom M", "Core levels after a step on hydroxylated α-Al₂O₃(0001), with 15.3 bridging OH per nm²: InL₃ binds at O–H and loses L as HL, changing the ligand L", "Core levels after a step on hydroxylated α-Al₂O₃(0001), with 15.3 bridging OH per nm²: a precursor of In binds at O–H and loses Me as CH₄, changing the rest of the precursor", "Core levels after a step on hydroxylated α-Al₂O₃(0001), with 15.3 bridging OH per nm²: InMe₃ loses one Me after another, the first as it arrives from the gas, changing the number of ligands already lost"], "slab": "The slab was cut from the bulk crystal, with 4 Al–O₃–Al layers, of which the lowest is held. Each outer Al was replaced by three H. Its back is bare and relaxed. Here its cell has 49 Al, 84 O, 26 H, In and 2 C in all, on 1.37 nm², which makes 0.73 of the added species per nm².", "definition": "A binding energy is the energy that takes one electron out of that atom's core shell, with the other electrons relaxed and the nuclei held, as in the main line of an X-ray photoelectron spectrum (XPS). It counts from the clean face's vacuum level, with the substrate's own lines held where they are on the clean face, as spectra are aligned in practice. A measured spectrum counts from the sample's Fermi level, and so lies several eV lower, so it's the distances between the lines here, the substrate's included, that compare with one. A shift is this line less the other, so that a positive one is a higher binding energy. Its initial-state part is the change in the depth of the shell's Kohn–Sham level without a hole, and its final-state part is the rest, which is negative where the hole is better screened. Satellites, multiplets and vibrations are left out.", "method": "Plane-wave PAW DFT in VASP 6.6.1, in r²SCAN, HSE06 and PBEsol, all on that one structure, with a cutoff of 450 eV, real-space projectors, Gaussian smearing of 0.05 eV, the Γ point, and the Coulomb kernel cut off across the vacuum. The PAW files are Al_GW, O, H, In_d and C. Each energy is the difference of two self-consistent total energies, with and without the hole (ΔSCF). The hole is spherical and has no spin, and the rest of the core is frozen. The runs have no spin. The electron leaves the slab. Our own classical correction turns the thin slab, with a hole in every cell, into a thick solid with one hole. It treats the hole as a charge in a layered dielectric (after Komsa and Pasquarello, Phys. Rev. Lett. 110, 095505, 2013), whose permittivity is the slab's own answer to a field in r²SCAN. With a hole the bands' fillings are held, with few or no empty bands, so VASP's warnings of too few bands and of their order are expected. The energy is minimised until a step gains under 3 meV, or for at most 16 steps (twice, if those still gain over 30), in PBEsol from the ground state's orbitals, and then in each other functional from the last one's. That aims at the state which grows out of the ground state, though where the hole pulls an empty level down, electrons can drift into it. Charges are Bader's, from critic2, and count the hole's own. They're only a rough guide to a shift, since a hole makes its atom's basin swell, and the border between two atoms of one element moves easily. So a species' gain of Bader electrons overstates what the hole draws from the slab, most of all where its atom is bonded to the surface. A bond here is a distance within about 0.4 Å of the sum of two covalent radii.", "scale": "The calculation gives only differences, so each functional is made to match one measured line of each element, which no shift depends on: In 3d5/2 at 443.9 eV from the Fermi level in indium (as given by the X-Ray Data Booklet), with HSE06 made to match r²SCAN on InMe3 gas instead; C 1s at 290.84 eV in CH4 gas (as given by Wang and Chong, 2025); O 1s at 539.9 eV in H2O gas (as given by Ozaki et al., 2016); Al 2p3/2 at 72.7 eV from the Fermi level in aluminium (as given by Preobrajenski et al., 2021), with HSE06 made to match r²SCAN on AlCl3 gas instead. ", "known_errors": "Our lab check was on OH, water and small molecules on oxides, half of them on TiO₂. r²SCAN missed 14 measured shifts between two lines of one element in one sample by 0.30 eV on average, or 11% of their mean size (HSE06 by 0.31 eV and PBEsol by 0.29 eV), and by 1.1 at most, and had the right sign in 14 of the 14 of 0.2 eV or more. It missed 4 distances between lines of unlike elements by 0.34 eV on average, or 0.16% (HSE06 by 0.26 eV and PBEsol by 0.53 eV), and by 0.5 at most. That met our own marks. It had no case like this one, with such a species on this sort of substrate, so these values' errors may be larger. The scale of In and Al is set in a metallic crystal, and carries over to other materials less well. On such scales r²SCAN's binding energies of gases were off from measurements by -0.1 to +0.1 eV for Sn, -1.2 to -0.3 eV for Ti, -1.1 to -0.3 eV for Cr, +0.3 to +0.4 eV for Fe and +0.2 to +0.9 eV for Co (at most 0.3%), and no other element was tested. A distance between such a line and another element's has that error too, and shifts between like compounds should be surer. On the molecules by which we chose the PAW files, r²SCAN's shifts differed on average from those of all-electron PySCF, whose whole core relaxes, by 0.04 eV for In (2%; 3 molecules; 0.08 eV in the final-state part alone), 0.05 eV for C (1%; 10 molecules; 0.03 eV in the final-state part alone), 0.03 eV for O (2%; 8 molecules; 0.05 eV in the final-state part alone) and 0.15 eV for Al (6%; 6 molecules; 0.09 eV in the final-state part alone). In tests on a few insulators and semiconductors, a line moved by 0.03 eV on average and 0.16 at most with the holes twice as far apart, at the same coverage (21 holes, in PBEsol); by 0.03 eV on average and 0.10 at most with a thicker slab (9 holes, in PBEsol); by 0.01 eV on average and 0.08 at most with a finer k-mesh (15 holes, in PBEsol); by 0.03 eV on average and 0.13 at most with a cutoff of 600 eV and exact projectors (9 holes, in r²SCAN). Between our thin slabs of one compound, the distance of the substrate's own lines from each other varies by up to about 0.4 eV (0.7 in SrTiO₃). No shift of a surface species from a free molecule was checked against measurements, and such a one also has the error of the face's vacuum level. The lines are for this coverage, and include the field of the species in the other cells. In three PBEsol tests outside metals, a quarter of the coverage moved a line by 0.14 to 0.37 eV, or 14 to 27% of the species' change to the vacuum level. A line also depends on its structure: bonds 0.02 Å shorter moved one molecule's Hf 4f by 0.22 eV.", "substrate": {"about": "Its own lines are of a hole on one atom near the clean slab's middle, which is only 4 Å under its outermost atoms, moved by their initial-state shifts to the mean of that element's atoms there.", "binding_energy_eV": {"Al 2p3/2": {"r²SCAN": 77.52, "HSE06": 77.42, "PBEsol": 77.28}, "O 1s": {"r²SCAN": 534.24, "HSE06": 534.16, "PBEsol": 534.34}}, "standard_deviation_of_those_atoms'_levels_in_r²SCAN_eV": {"Al": 0.13, "O": 0.04}, "electronic_permittivity_in_the_slab's_middle_in_r²SCAN": 3.1, "change_of_the_vacuum_level_from_the_clean_face's_in_r²SCAN_eV": 0.25}, "lines": [{"line": "In 3d5/2", "atom": "In1", "which_is": "In in C2H6In, bonded to 2 C, and to 2 O of the surface", "atoms_like_it_with_itself": 1, "bond_lengths_ang": {"C": [2.17, 2.2], "surface O": [2.06, 2.28]}, "height_over_the_clean_face's_outermost_heavy_atom_ang": 1.7, "binding_energy_eV": {"r²SCAN": 448.8, "HSE06": 448.81, "PBEsol": 448.75}, "shifts": [{"from": "free InMe3's In bonded to 3 C", "eV": {"r²SCAN": -1.69, "HSE06": -1.68, "PBEsol": -1.75}, "initial-state_part_in_r²SCAN_eV": -0.77, "final-state_part_in_r²SCAN_eV": -0.92}], "in_r²SCAN": {"bader_charge_without_and_with_the_hole_e": [1.48, 1.87], "species'_gain_of_bader_electrons_with_the_hole": 0.23, "correction_for_the_hole's_images_already_included_eV": 2.44}}, {"line": "C 1s", "atom": "C2", "which_is": "C in C2H6In, bonded to 3 H and In", "atoms_like_it_with_itself": 2, "bond_lengths_ang": {"H": [1.09, 1.09, 1.09], "In": [2.2]}, "height_over_the_clean_face's_outermost_heavy_atom_ang": 2.9, "binding_energy_eV": {"r²SCAN": 288.18, "HSE06": 288.22, "PBEsol": 288.28}, "shifts": [{"from": "free InMe3's C bonded to 3 H and In", "eV": {"r²SCAN": -1.17, "HSE06": -1.17, "PBEsol": -1.2}, "initial-state_part_in_r²SCAN_eV": -0.31, "final-state_part_in_r²SCAN_eV": -0.86}], "in_r²SCAN": {"bader_charge_without_and_with_the_hole_e": [-0.41, -1.21], "species'_gain_of_bader_electrons_with_the_hole": 0.15, "range_of_the_like_atoms'_initial-state_shifts_from_this_one_eV": [0.0, 0.06], "correction_for_the_hole's_images_already_included_eV": 2.56}}, {"line": "O 1s", "atom": "O3", "which_is": "surface O bonded to H and 2 Al, and to In of the species", "atoms_like_it_with_itself": 1, "bond_lengths_ang": {"H": [0.98], "Al": [1.86, 2.05], "species In": [2.28]}, "hydrogen_bonds": ["donated to O, 2.15 Å from the H", "donated to O, 2.08 Å from the H"], "height_over_the_clean_face's_outermost_heavy_atom_ang": 0.1, "binding_energy_eV": {"r²SCAN": 536.04, "HSE06": 535.98, "PBEsol": 536.01}, "shifts": [{"from": "the substrate's own line", "eV": {"r²SCAN": 1.8, "HSE06": 1.82, "PBEsol": 1.67}, "initial-state_part_in_r²SCAN_eV": 1.41, "final-state_part_in_r²SCAN_eV": 0.39}], "in_r²SCAN": {"bader_charge_without_and_with_the_hole_e": [-1.49, null], "correction_for_the_hole's_images_already_included_eV": 2.25}}, {"line": "O 1s", "atom": "O4", "which_is": "surface O bonded to 2 Al, and to In of the species", "atoms_like_it_with_itself": 1, "bond_lengths_ang": {"Al": [1.79, 1.88], "species In": [2.06]}, "hydrogen_bonds": ["accepted from O, 2.08 Å from the H"], "height_over_the_clean_face's_outermost_heavy_atom_ang": 0.0, "binding_energy_eV": {"r²SCAN": 533.6, "HSE06": 533.53, "PBEsol": 533.76}, "shifts": [{"from": "the substrate's own line", "eV": {"r²SCAN": -0.64, "HSE06": -0.62, "PBEsol": -0.58}, "initial-state_part_in_r²SCAN_eV": -0.54, "final-state_part_in_r²SCAN_eV": -0.1}], "in_r²SCAN": {"bader_charge_without_and_with_the_hole_e": [-1.51, -0.88], "correction_for_the_hole's_images_already_included_eV": 2.25}}], "agreement_of_the_functionals": {"shifts_whose_sign_they_agree_on": 4, "shifts_whose_sign_they_disagree_on": 0, "their_mean_span": "0.08 eV, or 6% of the shifts' mean size"}, "clean_face's_top_atoms'_binding_energies_in_r²SCAN_eV": ["O bonded to H and 2 Al, 0.0 Å deep: 535.89", "O bonded to 4 Al, 2.2 Å deep: 534.48"], "structure": {"about": "In Å, with z along the outward normal. The atoms with lines are numbered, and the rest of the species and the slab's nearest atoms follow.", "cell_ang": [[12.576, 0.0, 0.0], [-6.288, 10.891, 0.0], [0.0, 0.0, 21.0]], "atoms": ["In1 0.00 0.00 0.00", "C2 -0.01 1.88 1.14", "O3 1.51 0.40 -1.66", "O4 -1.04 0.05 -1.78", "C 0.09 -1.86 1.11", "H -0.20 -1.70 2.15", "H 1.10 -2.28 1.12", "H -0.59 -2.58 0.65", "H -0.93 2.44 0.99", "H 0.05 1.62 2.20", "H 0.84 2.53 0.91", "H 2.23 1.06 -1.61", "Al -2.56 0.47 -2.62", "Al 1.93 -1.09 -2.69", "Al 0.07 0.98 -2.99", "H -0.11 2.40 -0.90", "H -1.37 -2.00 -1.77", "H 1.21 -2.56 -0.99", "H 0.02 -4.40 -0.91", "O -1.47 1.43 -3.93", "O -0.14 2.49 -1.85", "H -3.32 -0.94 -0.94", "O 0.54 -0.61 -3.90", "O -2.30 -0.98 -3.92", "O 0.80 -2.20 -1.78", "H 2.69 3.40 -0.90", "O 3.03 -0.12 -3.90", "O -3.72 -0.65 -1.76", "O 3.46 -1.56 -1.82", "O -3.00 2.01 -1.76", "O 1.29 2.12 -3.90", "O -2.10 -2.65 -1.76", "H 3.65 -1.34 -0.91", "H -2.26 2.63 -1.76", "O 4.37 0.90 -1.76"]}, "run_times": ["the ground state of a slab in VASP, in PBEsol and then r²SCAN and then HSE06, with its answer to a field (162 atoms): 2,486 s on 16 vCPUs (AMD EPYC).", "a core hole of a slab in VASP, in PBEsol and then r²SCAN and then HSE06, 4 runs (162 atoms): 719 to 1,247 s each on 16 vCPUs (AMD EPYC, Intel Xeon)."]}